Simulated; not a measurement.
{"formula": "SiP", "space_group": "Cmc2_1", "property": "Seebeck coefficient against doping and temperature", "of": {"carriers": "electrons"}, "method": {"name": "Boltzmann equation at a constant relaxation time, on r²SCAN's bands with spin–orbit coupling and without rVV10", "program": "The DFT code and BoltzTraP2 26.3.1", "known_error": "In our only tests with gaps over 1 eV in r²SCAN, on three oxides and TiCoSb, whose gaps reach 2.2 eV, it fell short of all 14 measured coefficients, typically by a third. Our checks add no k-points between the lines that a note describes, so a value can occasionally be off by several times what they show, above all where many bands cross near an edge, as in a supercell."}, "notes": ["Each mass is that of one parabolic band with as many electrons and the same conductivity or Seebeck coefficient.", "The values without an axis are for grains of all orientations side by side.", "While one sign of carrier conducts, the coefficient depends on how the relaxation time changes with energy, and not on its length. The second set of values has scattering in proportion to the density of states, which in doped crystals missed measurements by more, nearly always falling short, and sometimes had the wrong sign.", "The highest power factor is sought among the dopings of 10¹⁷ to 10²¹ per cm³ that give the coefficient the carriers' own sign, and leave the Fermi level within 0.5 eV of the gap.", "Doping only moves the Fermi level in the static crystal's bands, which is crude at 10²¹ per cm³. Phonon drag and polarons are left out, and whether the crystal can be so doped or so heated isn't calculated.", "The remaining notes are on the crystal's structure and ground state.", "The gap in r²SCAN+rVV10 is typically 20 to 30% too narrow, by our tests."], "values": {"net_doping_per_cm3": [1e+18, 1e+19, 1e+20, 1e+21], "seebeck_coefficient_microvolt_per_K": {"300 K": [-564, -369, -191, -61], "600 K": [-671, -474, -280, -113], "900 K": [-727, -530, -333, -153]}, "seebeck_coefficient_with_scattering_by_density_of_states_microvolt_per_K": {"300 K": [-479, -284, -119, -17], "600 K": [-588, -391, -202, -57], "900 K": [-652, -455, -261, -97]}, "seebeck_coefficient_by_axis_microvolt_per_K": {"a": {"300 K": [-577, -382, -205, -75], "600 K": [-693, -495, -301, -130], "900 K": [-748, -551, -354, -169]}, "b": {"300 K": [-566, -370, -186, -47], "600 K": [-659, -461, -266, -96], "900 K": [-711, -513, -317, -137]}, "c": {"300 K": [-530, -335, -161, -28], "600 K": [-628, -430, -238, -68], "900 K": [-674, -479, -283, -100]}}, "conductivity_over_relaxation_time_1e18_per_ohm_m_s": {"300 K": [0.055, 0.55, 5.6, 50], "600 K": [0.052, 0.52, 5.2, 45], "900 K": [0.046, 0.46, 4.6, 41]}, "conductivity_over_relaxation_time_by_axis_1e18_per_ohm_m_s": {"a": {"300 K": [0.068, 0.69, 7.3, 82], "600 K": [0.076, 0.76, 7.7, 76], "900 K": [0.074, 0.74, 7.4, 72]}, "b": {"300 K": [0.067, 0.68, 7.1, 55], "600 K": [0.062, 0.62, 6.1, 47], "900 K": [0.051, 0.51, 5.0, 41]}, "c": {"300 K": [0.029, 0.28, 2.6, 14], "600 K": [0.02, 0.2, 1.9, 12], "900 K": [0.014, 0.14, 1.4, 9.4]}}, "undoped_seebeck_coefficient_microvolt_per_K": {"600 K": -663, "900 K": -475}, "undoped_seebeck_coefficient_with_scattering_by_density_of_states_microvolt_per_K": {"600 K": -541, "900 K": -298}, "undoped_seebeck_coefficient_by_axis_microvolt_per_K": {"a": {"600 K": -886, "900 K": -630}, "b": {"600 K": -1075, "900 K": -770}, "c": {"600 K": 305, "900 K": 292}}, "undoped_conductivity_over_relaxation_time_1e18_per_ohm_m_s": {"600 K": 1e-05, "900 K": 0.0019}, "undoped_conductivity_over_relaxation_time_by_axis_1e18_per_ohm_m_s": {"a": {"600 K": 1.3e-05, "900 K": 0.0028}, "b": {"600 K": 9.9e-06, "900 K": 0.0017}, "c": {"600 K": 7.3e-06, "900 K": 0.0012}}, "undoped_carriers_of_each_sign_per_cm3": {"600 K": 140000000000000.0, "900 K": 3e+16}, "fermi_level_above_the_conduction_band_bottom_eV": {"300 K": [-0.09, -0.03, 0.04, 0.18], "600 K": [-0.26, -0.14, -0.01, 0.16], "900 K": [-0.45, -0.27, -0.09, 0.13]}, "conductivity_mass_in_electron_masses": {"300 K": [0.51, 0.51, 0.5, 0.56], "600 K": [0.54, 0.54, 0.54, 0.63], "900 K": [0.61, 0.61, 0.61, 0.7]}, "seebeck_mass_in_electron_masses": {"300 K": [1.7, 1.8, 1.9, 2.1], "600 K": [2.0, 2.0, 2.0, 2.1], "900 K": [2.0, 2.0, 2.1, 2.1]}, "highest_power_factor_over_relaxation_time_1e10_W_per_m_K2_s": {"300 K": 25, "600 K": 61, "900 K": 95}, "doping_at_that_power_factor_per_cm3": {"300 K": 3e+20, "600 K": 5e+20, "900 K": 9e+20}, "seebeck_coefficient_at_that_power_factor_microvolt_per_K": {"300 K": -118, "600 K": -152, "900 K": -161}, "gap_of_these_bands_eV": 1.44}, "structure": {"cell": {"a": 3.518, "b": 20.508, "c": 13.829}, "sites": [["Si", "4a", 0, 0.0599, 0], ["Si", "4a", 0, 0.1707, 0.0416], ["Si", "4a", 0, 0.202, 0.6129], ["Si", "4a", 0, 0.205, 0.4438], ["Si", "4a", 0, 0.4326, 0.9288], ["Si", "4a", 0, 0.4356, 0.0981], ["P", "4a", 0, 0.0004, 0.6401], ["P", "4a", 0, 0.1138, 0.3521], ["P", "4a", 0, 0.2311, 0.9018], ["P", "4a", 0, 0.3106, 0.6423], ["P", "4a", 0, 0.3444, 0.1897], ["P", "4a", 0, 0.4589, 0.3993]], "relaxed_in": "r²SCAN+rVV10", "starting_structure": "a measured one from the Crystallography Open Database"}, "ground_state": {"method": "r²SCAN+rVV10", "program": "dft", "energy_above_hull_meV_per_atom": 0, "magnetic_order": "none"}, "notes_on_the_results": {"notes": ["The bands have a gap of 1.44 eV, against a gap of 1.44 eV without spin–orbit coupling.", "The sums count the calculated bands' states within 1.2 eV of the band edges, with BoltzTraP2's limit on the Fermi function's argument (fd._FD_XMAX) set to 60. For the second set, our script finds the mean squared velocity at each energy in bins of 0.005 meV, on up to eight randomly shifted k-meshes.", "BoltzTraP2 interpolated the bands from 602 k-points that symmetry leaves distinct, and misses further points near the edges by about 1 meV. The crystal's lattice planes lie up to 13.8 Å apart, so each k-point near a band edge was put on a line of 12 across the zone, at right angles to those planes. As a check, the sums were repeated with lines of half as many, and with a Fourier series that is smoother from one line to the next, each time with other random shifts. That changes the given tables of Seebeck coefficients and conductivities by 4% or less, with a coefficient's size taken as at least 86 μV/K and at most 500.", "The undoped values hang on the gap, and the coefficient above all on the assumption that electrons and holes have the same relaxation time. At 600 and 900 K they hold only for a perfect crystal, since a real one's defects can outnumber so few carriers. At 300 K so few carriers cross the gap that they aren't given."]}, "run_times": {"this_property": ["r²SCAN single point (24 atoms, 20 k-points): 20 s on 4 vCPUs (AMD EPYC).", "r²SCAN single point (24 atoms, 135 k-points): 18 s on 16 vCPUs (AMD EPYC).", "r²SCAN single point with band energies, 3 runs (24 atoms, 20 k-points): from 9 s (bands at 15 k-points) to 26 s (bands at 67 k-points) on 16 vCPUs (AMD EPYC), summing to 50 s.", "r²SCAN+SOC single point with band energies, 5 runs (24 atoms, 20 k-points): from 45 s (bands at 32 k-points) to 4.8 min (bands at 147 k-points) on 16 vCPUs, summing to 15 min.", "BoltzTraP2, band interpolation and Boltzmann transport, 3 runs (24 atoms, 36 bands): from 24 s (602 irreducible k-points) to 36 s (500 irreducible k-points) on 4 vCPUs (AMD EPYC), summing to 96 s.", "Together these used 4.4 vCPU-hours."]}}